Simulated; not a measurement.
{"formula": "Ag2CdSiS4", "space_group": "I-42m", "property": "Pockels effect", "method": {"name": "r²SCAN perturbation theory for χ⁽²⁾, the Raman tensors, the Born charges and the vibrations at Γ, in a clamped cell at 0 K and at low optical frequency", "program": "The DFT code, with our own scripts for combining those by Veithen, Gonze and Ghosez's formula", "known_error": "In our tests on three crystals whose gaps in r²SCAN are under 1.5 eV, CdSe's r was 0.9 times the measured one, GaAs's 1.4 times, and CuCl's had the wrong sign."}, "notes": ["r is in Voigt's notation, with x, y and z along a, b and c. Symmetry gives the entries that aren't listed, and all change sign in the inverted crystal.", "Each largest value is over all polarisations of the light and directions of the field. The field's sense, which isn't given, is the one that makes r positive, and its parts' signs follow that.", "A field E changes the refractive index n by −n³rE/2.", "The remaining notes are on the crystal's structure and ground state.", "r²SCAN puts Cu's and Ag's filled d levels too high, so such a compound's gap is typically 0.6 to 1.1 eV too narrow, and can close."], "caution": "The crystal's structure or ground state is in some doubt; see the notes after the results.", "values": {"largest_r_pm_per_V": 2.71, "largest_n3r_pm_per_V": 38.6, "largest_n3r_over_the_permittivity_along_the_field_pm_per_V": 4.25, "of_the_largest_r": {"light_polarised": "at θ = 50° from z and φ = 45° from x", "field": "at θ = 65° from z and φ = 45° from x", "electrons_part_pm_per_V": 0.92, "ions_part_pm_per_V": 1.79, "clamped_permittivity_along_the_field": 9.17, "vibrations_that_give_most": [{"frequency_cm-1": 154, "part_pm_per_V": 1.27, "kinetic_energy": "53% on S, 20% on Cd, 15% on Ag and 12% on Si"}, {"frequency_cm-1": 262, "part_pm_per_V": 0.47, "kinetic_energy": "84% on S and 11% on Si"}, {"frequency_cm-1": 36, "part_pm_per_V": -0.31, "kinetic_energy": "47% on Ag, 40% on Cd and 12% on S"}]}, "of_the_largest_n3r_over_the_permittivity": {"light_polarised": "at θ = 52° from z and φ = 45° from x", "field": "at θ = 55° from z and φ = 45° from x", "refractive_index": 2.423, "r_pm_per_V": 2.67, "electrons_part_pm_per_V": 0.93, "ions_part_pm_per_V": 1.74, "clamped_permittivity_along_the_field": 8.94, "vibrations_that_give_most": [{"frequency_cm-1": 154, "part_pm_per_V": 1.13, "kinetic_energy": "53% on S, 20% on Cd, 15% on Ag and 12% on Si"}, {"frequency_cm-1": 262, "part_pm_per_V": 0.42, "kinetic_energy": "84% on S and 11% on Si"}]}, "r_pm_per_V": {"r41": 2.5, "r63": 1.92}, "electrons_parts_pm_per_V": {"r41": 0.8, "r63": 0.82}, "ions_parts_pm_per_V": {"r41": 1.7, "r63": 1.09}, "refractive_indices_for_light_polarised": {"across c": 2.41, "along c": 2.444}}, "structure": {"cell": {"a": 5.548, "c": 11.576}, "sites": [["Ag", "4d", 0, 0.5, 0.25], ["Cd", "2a", 0, 0, 0], ["Si", "2b", 0, 0, 0.5], ["S", "8i", 0.2173, 0.2173, 0.3884]], "relaxed_in": "r²SCAN", "starting_structure": "a calculated one, made by putting other elements into a structure from the Materials Project or the Crystallography Open Database and relaxing it with the learned potential PET-OMat"}, "ground_state": {"method": "r²SCAN", "program": "dft", "energy_above_hull_meV_per_atom": 14, "magnetic_order": "none"}, "notes_on_the_results": {"notes": ["The electrons' response keeps r²SCAN's own gap, which is about 1.4 eV on its k-mesh, though a mesh can miss the band edges. The cell is clamped, as above its acoustic resonances, so the part that a piezoelectric strain adds is left out.", "The product n³r is largest for about the same light and field as r.", "The remaining notes are on the crystal's structure and ground state.", "The crystal lies 14 meV per atom above another structure of this formula, one built by analogy with a form of Li₂CdSiS₄, in space group Pmn2_1."]}, "run_times": {"this_property": ["r²SCAN DFPT Raman tensors and χ⁽²⁾ with their ground state (8 atoms, 4×4×4 k-mesh, 8×8×8 k-mesh for the density and further k-points of its own for the field's response): 3.6 min on 16 vCPUs (AMD EPYC).", "r²SCAN DFPT Γ-point phonons, permittivity and Born charges with their ground state (8 atoms, 75 k-points, further k-points of its own for the field's response): 87 s on 4 vCPUs (Intel Xeon Platinum 8488C).", "Together these used 64 vCPU-minutes."]}}